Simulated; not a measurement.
{"formula": "BaScB12", "space_group": "Fm-3m", "property": "orbital make-up of the electronic states", "method": {"name": "r²SCAN, with Löwdin's projections of the states", "program": "our DFT code", "known_error": "In our tests on 61 crystals, our DFT code and VASP agreed within 0.05 eV on a centre and 1 point on a share nine times in ten, but another choice of orbitals often changes a share by 10 to 60% of itself, and typically moves a centre by 0.1 eV, or by 0.3 for an early metal's d and 0.7 for a metal's p."}, "notes": ["Our DFT code projects the states on free atoms' orbitals, made orthogonal by Löwdin's method, and our own script averages over energy, so counts and shares are approximate.", "A shell's centre is the mean energy of the middle 80% of its filled states, over all its element's atoms, and its marks are the means around their 10% and 90% points. Its count includes its share of the bonds, so a formally empty shell has one too.", "Energies are from the Fermi level, and states are counted down to −17 eV. A shell may have gaps between its marks, so its centre is a mean and needn't be a level. Weight in a distant band can pull a mark far out, and the centre too.", "Densities of states are of both spins, and are converged to about 5%, except beside narrow peaks and in dips. Those at the Fermi level are averaged over about 0.1 eV, so beside a steep edge they take in its tail.", "The rest of the states lies in shells that aren't named, such as most elements' outer s, or in no orbital, as between the atoms. Most metals' empty p shells aren't projected on, so their neighbours' counts and shares take in part of that weight.", "The empty d shell of Ba is projected on for the shares, and not for the counts.", "The d shells of Ba and Sc are wide enough to take in part of the neighbours' states, so their weight in the filled states and at the Fermi level can be too high.", "These states are calculated without spin–orbit coupling, which would split Ba 5p."], "values": {"filled_shells": {"Ba 5p": {"electrons_per_atom": 5.9, "centre_eV": -12.74, "lower_mark_eV": -13.4, "upper_mark_eV": -8.0}, "Sc 3d": {"electrons_per_atom": 1.5, "centre_eV": -2.51, "lower_mark_eV": -7.3, "upper_mark_eV": -0.2}, "B 2p": {"electrons_per_atom": 2.5, "centre_eV": -5.22, "lower_mark_eV": -11.9, "upper_mark_eV": -2.1}}, "states_at_the_fermi_level_per_eV_per_atom": 0.1, "mean_states_per_eV_per_atom_in_ranges_from_the_fermi_level": {"−1.5 to 0 eV": 0.084, "−0.3 to 0 eV": 0.1, "0 to 0.3 eV": 0.11, "0 to 1.5 eV": 0.4}, "shares_at_the_fermi_level_percent": {"Sc 3d": 63, "B 2p": 29, "Ba 5d": 5, "the rest": 3}, "states_at_the_fermi_level_per_eV_per_atom_of_its_element": {"Ba 5d": 0.075, "Sc 3d": 0.9, "B 2p": 0.034}}, "structure": {"cell": {"a": 8.324}, "sites": [["Ba", "4a", 0, 0, 0], ["Sc", "4b", 0.5, 0.5, 0.5], ["B", "48g", 0.1008, 0.25, 0.25]], "relaxed_in": "r²SCAN", "starting_structure": "a calculated one from the Alexandria database"}, "ground_state": {"method": "r²SCAN", "program": "our DFT code", "energy_above_hull_meV_per_atom": 86, "magnetic_order": "none"}, "notes_on_the_results": {"notes": ["Within 1.5 eV of the Fermi level the density of states, per eV and atom and averaged over about 0.1 eV, is highest (1.13) at +1.30 eV. Within 1.5 eV of the Fermi level it is lowest (0.049) at −0.70 eV."]}, "run_times": {"this_property": ["Our DFT code, r²SCAN single point with density of states, 2 runs (14 atoms, 8×8×8 k-mesh, 14×14×14 k-mesh for the density of states, spin-polarised): 11 to 23 s each on 16 vCPUs.", "Of these, the runs added for the analysis of the shells (methods run: r²SCAN) used 6.1 vCPU-minutes.", "Of these, the runs added for the analysis of the Fermi level (methods run: r²SCAN) used 2.9 vCPU-minutes.", "A calculation may also rest on runs that weren't added for it."]}}